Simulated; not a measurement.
{"formula": "BaMoO3(SeO3)", "space_group": "P2_1/c", "property": "point defect", "of": {"defect": "C on O's site", "site": ["O", "4e", 0.0611, 0.0173, 0.2254]}, "method": {"name": "r²SCAN supercell at one k-point, searched from several starting structures in PBEsol, corrected for its size, and set against HSE06's band edges", "program": "VASP 6.6.1, with our DFT code for the band edges and the permittivity, and pydefect 0.10.1 for the correction", "known_error": "Twenty-four acceptors' levels were 0.26 eV from measured ones on average, and mostly too deep; formation energies were 0.5 eV off for Schottky and Frenkel pairs, nearly all in halides, and a like calculation of neutral oxygen vacancies was 0.8 eV off."}, "notes": ["The remaining notes are on the crystal's structure and ground state.", "In a wide-gap oxide of Ti, V, Nb, Ta, Mo or W, the gap in r²SCAN is typically 0 to 15% below the measured edge of absorption, by our tests."], "caution": "Some of these results are doubtful; see the notes after them.", "values": {"stable_charges": null, "transition_levels": null, "formation_energy_with_fermi_level_at_valence_band_top_eV": null, "formation_energy_with_fermi_level_in_mid_gap_eV": null}, "structure": {"cell": {"a": 6.274, "b": 10.217, "c": 8.399, "beta": 95.21}, "sites": [["Ba", "4e", 0.2335, 0.1906, 0.0124], ["Mo", "4e", 0.2731, 0.5793, 0.2319], ["Se", "4e", 0.2084, 0.6025, 0.8243], ["O", "4e", 0.0611, 0.0173, 0.2254], ["O", "4e", 0.0834, 0.7388, 0.7409], ["O", "4e", 0.1058, 0.6137, 0.0043], ["O", "4e", 0.3114, 0.088, 0.6982], ["O", "4e", 0.3163, 0.5894, 0.4414], ["O", "4e", 0.4927, 0.153, 0.3258]], "relaxed_in": "r²SCAN", "starting_structure": "a calculated one from the Materials Project"}, "ground_state": {"method": "r²SCAN", "program": "our DFT code", "energy_above_hull_meV_per_atom": 0, "magnetic_order": "none"}, "notes_on_the_results": {"notes": ["Charges from +4 to −2 were calculated, in a supercell of 72 atoms whose images lie 10.0 Å apart. There, at one mean-value k-point, away from Γ, VASP relaxed 26 defect structures with PBEsol, and then, with r²SCAN, the best at each charge that the defect held. A relaxation stops, often at its first step in the second functional, once it is predicted to gain under 4 meV more in the first or 8 meV in the second, and that gain is counted. One that runs out of steps may have up to 50 meV left. The size correction (after Kumagai and Oba) uses a static permittivity of 10.4 to 14.5 by axis. Of two sites it is on the one that is lowest at a charge of −2, by 0.07 eV in PBEsol. Its other charges were started only there, and on another site its levels may differ. Of the six sites that O has, only three were calculated.", "The band edges are HSE06's, by our DFT code, 4.4 eV apart. Aligned by the mean electrostatic potential, HSE06's valence-band top lies 0.63 eV below r²SCAN's, and its conduction-band bottom 0.38 eV above r²SCAN's, whose gap is 3.41 eV with the supercell's settings. Unless it is said below, a deep level stays put while those edges move, so its depth changes by that edge's shift.", "The defect's levels aren't settled, since at a charge of +4 the whole cell rearranged. Started from the same rearrangement, the perfect supercell gains nothing that matters in PBEsol, so the rearrangement is the defect's own, and reaches too far for this cell.", "The study goes on without counting those runs of the defect, so none of the numbers below is settled. As the Fermi level rises through the gap, the defect's charge goes from +4 to +2, then +1, then 0, then −2. (+4/+2) lies 1.58 eV above the valence-band top and 2.84 eV below the conduction-band bottom. It takes more than one electron at once (negative U), and there the charge +3 lies 0.64 eV higher. (+2/+1) lies 2.46 eV above the valence-band top and 1.96 eV below the conduction-band bottom. (+1/0) lies 2.74 eV above the valence-band top and 1.68 eV below the conduction-band bottom. (0/−2) lies 3.23 eV above the valence-band top and 1.20 eV below the conduction-band bottom. It takes more than one electron at once (negative U), and there the charge −1 lies 0.17 eV higher.", "At a charge of −2, it has 1 Se at 1.67 Å and 1 Mo at 2.20 Å, where O had 1 Se at 1.70 Å and 1 Mo at 2.25 Å. At a charge of 0, it has 1 O at 1.46 Å, 1 Se at 1.83 Å and 1 Mo at 2.09 Å, where O had 1 Se at 1.70 Å and 1 Mo at 2.25 Å, and lies 0.7 Å off the site, and 2 O atoms have moved 0.7 to 0.9 Å off their sites. At a charge of +1, with one unpaired electron and 86% of the atoms' spin on one Mo, two O and one C, it has 1 O at 1.25 Å and 1 Mo at 2.00 Å, where O had 1 Se at 1.70 Å and 1 Mo at 2.25 Å (of which 1 Se is now 2.08 Å away), and lies 1.7 Å off the site. At a charge of +2, it has 1 O at 1.21 Å and 1 Mo at 2.08 Å, where O had 1 Se at 1.70 Å and 1 Mo at 2.25 Å (of which 1 Se is now 2.14 Å away), and lies 1.6 Å off the site, and one Mo atom has moved 0.8 Å off its site. At a charge of +4, it has 1 O at 1.14 Å, where O had 1 Se at 1.70 Å and 1 Mo at 2.25 Å (of which 1 Mo is now 2.49 Å away and 1 Se is now 2.93 Å away), and lies 0.4 Å off the site, and one Se atom has moved 1.6 Å away from the defect's site.", "Formation energy, not settled: 6.32 eV with the Fermi level in mid-gap (−1.27 eV at the valence-band top and 4.71 eV at the conduction-band bottom), under the conditions of growth that favour the defect most, with chemical potentials, counted from the elements at 0 K, of −1.81 eV for C and −1.14 eV for O, in equilibrium with elemental Se, solid BaMoO₄ from the Materials Project and solid CO₂ from the Materials Project. Where the energy is below zero, the defect would form until it had moved the Fermi level.", "At a charge of +1 the defect can capture a hole from the valence-band top, which frees 2.46 eV. Its luminescence isn't settled, since its levels aren't, so these numbers are only for information. The atoms then move, by 4.0 amu^½ Å in mass-weighted distance, and give 1.16 eV to phonons, so the emission peaks at 1.31 eV. Of that relaxation, 0.31 eV is the correction for the cell's size, mostly for the ions' polarisation beyond it. The motion and its forces are only those within the cell. By the forces that set off that motion, the phonons' mean energy is 79 meV, and so the Huang–Rhys factor is 15. That makes the band 0.71 eV wide at half its height in the cold, and 0.75 eV at 300 K. The two states' parabolas cross 0.37 eV up, which is the classical barrier to capture without light. Any error in HSE06's gap passes into these energies.", "At a charge of +4 at least one starting structure didn't settle, or rearranged the whole cell, and is left out. It didn't settle on every site, so a lower one may have been missed.", "These further numbers aren't settled. Another state at a charge of +4 isn't counted, since the whole cell rearranged. If it is counted, then by r²SCAN's own states, at +4, +3, +2, +1, 0, −1 and −2, (+4/+1) lies 1.85 eV below the conduction-band bottom. The formation energy in mid-gap is then 5.47 eV, under the conditions of growth that favour the defect most.", "No charge more positive than +4 was calculated, though it may reach one, so a level may be missing, and the formation energy too high. Only the nearest neighbours are listed, so longer bonds may be left out."]}, "run_times": {"this_property": ["Our DFT code, r²SCAN single point (36 atoms, 24 k-points): 34 s on 4 vCPUs (AMD EPYC).", "Our DFT code, HSE06 single point with band energies (36 atoms, 12 k-points, bands at 2 k-points): 4.0 min on 16 vCPUs (AMD EPYC).", "Our DFT code, r²SCAN single point with band energies (36 atoms, 45 k-points, bands at 4 k-points): 14 s on 16 vCPUs (AMD EPYC).", "Our DFT code, r²SCAN DFPT Γ-point phonons, permittivity and Born charges with their ground state (36 atoms, 24 k-points, further k-points of its own for the field's response): 2.3 min on 16 vCPUs (AMD EPYC).", "pydefect, finite-size charge corrections, 32 runs: 2 to 4 s each on 4 vCPUs, summing to 72 s.", "Its runs, timed or not, include those on the perfect crystal, and any on an element, but not those behind its hull of competing phases."]}}